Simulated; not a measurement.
{"formula": "C8H24F6N7NiP", "space_group": "P-1", "property": "orbital make-up of the electronic states", "method": {"name": "r²SCAN+rVV10, with Löwdin's projections of the states", "program": "our DFT code", "known_error": "In our tests on 61 crystals, our DFT code and VASP agreed within 0.05 eV on a centre and 1 point on a share nine times in ten, but another choice of orbitals often changes a share by 10 to 60% of itself, and typically moves a centre by 0.1 eV, or by 0.3 for an early metal's d and 0.7 for a metal's p."}, "notes": ["Our DFT code projects the states on free atoms' orbitals, made orthogonal by Löwdin's method, and our own script averages over energy, so counts and shares are approximate.", "A shell's centre is the mean energy of the middle 80% of its filled states, over all its element's atoms, and its marks are the means around their 10% and 90% points. Its count includes its share of the bonds, so a formally empty shell has one too.", "What a shell has below the lowest energy that is counted, as in the 2s bands of N, O and F, is left out, so its count can be short.", "Energies are from the valence-band top, and states are counted down to −12 eV. A shell may have gaps between its marks, so its centre is a mean and needn't be a level. Weight in a distant band can pull a mark far out, and the centre too.", "The shares of the highest filled and the lowest empty state are means over any states that are degenerate with them. Those within 0.3 eV can differ, since a flatter band nearby can outweigh that state.", "The rest of the states lies in shells that aren't named, such as most elements' outer s, or in no orbital, as between the atoms. Most metals' empty p shells aren't projected on, so their neighbours' counts and shares take in part of that weight.", "The remaining notes are on the crystal's structure and ground state.", "r²SCAN makes azides too stable beside N₂. So an azide can seem stable though the real one would release energy by giving off N₂.", "Without a U, the gap in r²SCAN+rVV10 of a compound with moments on an open d shell can be several times too narrow.", "r²SCAN+rVV10 can choose the wrong magnetic order, or give one to a crystal that really has none."], "structure": {"cell": {"a": 6.262, "b": 8.582, "c": 8.578, "alpha": 115.95, "beta": 91.28, "gamma": 109.91}, "sites": [["Ni", "1a", 0, 0, 0], ["C", "2i", 0.1098, 0.3744, 0.3381], ["C", "2i", 0.1371, 0.3829, 0.0626], ["C", "2i", 0.1651, 0.2784, 0.8741], ["C", "2i", 0.4436, 0.3586, 0.2165], ["P", "1f", 0.5, 0, 0.5], ["N", "1d", 0.5, 0, 0], ["N", "2i", 0.0232, 0.0757, 0.8008], ["N", "2i", 0.1915, 0.302, 0.1715], ["N", "2i", 0.298, 0.9407, 0.9579], ["H", "2i", 0.0437, 0.6334, 0.9379], ["H", "2i", 0.0781, 0.6734, 0.6908], ["H", "2i", 0.1405, 0.9521, 0.2517], ["H", "2i", 0.0892, 0.0005, 0.7012], ["H", "2i", 0.1156, 0.3357, 0.7941], ["H", "2i", 0.158, 0.3207, 0.4216], ["H", "2i", 0.1897, 0.5286, 0.4093], ["H", "2i", 0.2461, 0.534, 0.1226], ["H", "2i", 0.3449, 0.2953, 0.8692], ["H", "2i", 0.479, 0.2871, 0.2862], ["H", "2i", 0.5278, 0.5111, 0.3021], ["H", "2i", 0.4842, 0.6803, 0.9026], ["F", "2i", 0.2426, 0.8658, 0.4958], ["F", "2i", 0.4024, 0.1557, 0.5103], ["F", "2i", 0.4426, 0.9017, 0.2861]], "relaxed_in": "r²SCAN+rVV10", "starting_structure": "a measured one from the Crystallography Open Database"}, "values": {"filled_shells": {"Ni 3d": {"electrons_per_atom": 8.3, "centre_eV": -1.7, "lower_mark_eV": -4.3, "upper_mark_eV": -0.4}, "C 2p": {"electrons_per_atom": 3.0, "centre_eV": -5.94, "lower_mark_eV": -8.7, "upper_mark_eV": -3.9}, "P 3p": {"electrons_per_atom": 0.8, "centre_eV": -9.54, "lower_mark_eV": -9.6, "upper_mark_eV": -9.3}, "N 2p": {"electrons_per_atom": 3.5, "centre_eV": -5.3, "lower_mark_eV": -8.5, "upper_mark_eV": -0.9}, "H 1s": {"electrons_per_atom": 0.6, "centre_eV": -5.93, "lower_mark_eV": -9.5, "upper_mark_eV": -3.4}, "F 2p": {"electrons_per_atom": 5.4, "centre_eV": -6.29, "lower_mark_eV": -9.2, "upper_mark_eV": -4.4}}, "shares_within_0.3_eV_of_the_valence_band_top_percent": {"N 2p": 50, "Ni 3d": 39, "H 1s": 4, "C 2p": 2, "the rest": 5}, "shares_within_0.3_eV_of_the_conduction_band_bottom_percent": {"Ni 3d": 72, "N 2p": 18, "H 1s": 1, "C 2p": 1, "the rest": 8}, "shares_of_the_highest_filled_state_percent": {"N 2p": 47, "Ni 3d": 36, "H 1s": 7, "C 2p": 3, "the rest": 7}, "shares_of_the_lowest_empty_state_percent": {"Ni 3d": 72, "N 2p": 18, "H 1s": 2, "C 2p": 1, "the rest": 8}}, "ground_state": {"method": "r²SCAN+rVV10", "program": "our DFT code", "energy_above_hull_meV_per_atom": 182, "magnetic_order": "antiferromagnetic"}, "notes_on_the_results": {"notes": ["The remaining notes are on the crystal's structure and ground state.", "Its volume ends 10% smaller than in the measured structure from which it began. The calculation leaves out thermal and zero-point expansion."]}, "run_times": {"this_property": ["Our DFT code, r²SCAN+rVV10 single point with density of states (94 atoms, 36 k-points, 294-point k-mesh for the density of states, spin-polarised): 9.4 min on 16 vCPUs (AMD EPYC)."]}}